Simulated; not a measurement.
{"material": "amorphous SiO₂/largely crystalline HfO₂ with an oxide layer of 75% Ti and 25% Nb", "family": "dipole layers between amorphous silica and largely crystalline hafnia", "design": {"dopant": "Ti", "codopant": "Nb", "share": 25}, "added_cations_1e14_per_cm2": {"Nb": 1.81, "Ti": 5.44}, "method": "Learned potentials made this structure. NEP89 quenched the two films, and PET-MAD relaxed them, and then, with every mass set to 25 u, melted the middle of the stack at 5000 K, held it at 3200 K for 4.5 ps, cooled it to 1400 K in 9 ps and then to 100 K, and relaxed it. r²SCAN at 500 eV (PAW, Γ point, dipole correction) then relaxed it for up to 12 steps, towards 0.12 eV/Å. Atoms tagged 0 stayed where the potentials put them, and those tagged 2 moved as one body. The undoped stacks' and crystalline oxides' values were calculated beforehand in the DFT code, with the same PAW files. A threshold shift is the vacuum step of a blank, which is the same stack with a layer of HfO₂, less this stack's.", "check_against_measurements": "This method missed its check: for six elements, differences between mean shifts were 0.32 V off, where 0.25 was allowed and predicting no change gives 0.44. That supports a large change's direction, and not its size. The other quantities are unchecked. No measured shift was compared for Nb. Measured with Ti alone, in other stacks: about +0.25 V for 1 nm of its oxide (Maeng et al., Applied Physics Letters 96, 082905, 2010).", "limits": "There is no silicon channel, gate metal or fixed charge, and the layer was put at the interface by hand. The potentials have no explicit long-range electrostatics. PET-MAD's energies favour large dipoles more than r²SCAN's do, so it probably exaggerates differences between layers. The slab's free faces can set its gap. The melt's height is fixed by an assumed volume for each oxide, which the added thickness mostly repeats.", "note": "This is one small glass. Its step scatters from glass to glass by 0.6 to 1.2 V, depending on the layer, so only the mean of many is a prediction. A state's shares are as the DFT code divides it among the atoms, and another division would give other shares.", "zero_of_the_shifts": "The blank only adds HfO₂ to HfO₂, which should shift nothing, yet its vacuum step lies 0.26 ± 0.05 V from that of the stack with no layer, for an unknown cause. So the zero of these shifts is unsure by about that much, and those from the blank were mostly more negative than the measured ones. This layer's mean shift is negative from the blank and positive from the stack with no layer, so the calculation doesn't show which way it moves a threshold.", "threshold_shift_of_all_cells_V": {"mean": -0.107, "standard_error": 0.066, "cells": 125, "mean_from_the_stack_with_no_layer": 0.155}, "r2SCAN": {"vacuum_step_hafnia_less_silica_eV": -1.215, "slab_gap_eV": 3.176, "highest_filled_state_shares": {"Si": 0.0, "O": 0.96, "Hf": 0.03, "Ti": 0.01, "Nb": 0.0}, "lowest_empty_state_shares": {"Si": 0.0, "O": 0.23, "Hf": 0.01, "Ti": 0.62, "Nb": 0.15}, "threshold_shift_V": -0.329, "largest_force_left_eV_per_angstrom": 0.063, "dopants": {"Nb": {"effective_coordination_number": 4.65, "oxygen_bond_angstrom": 1.92, "share_of_its_oxygens_on_Si": 0.2, "share_of_its_oxygens_on_Hf": 0.4}, "Ti": {"effective_coordination_number": 4.16, "oxygen_bond_angstrom": 1.875, "share_of_its_oxygens_on_Si": 0.1, "share_of_its_oxygens_on_Hf": 0.52}}, "Si_O_Si_bridges": 46, "oxygens_on_one_Si": 4, "O_O_bonds": 0}, "structure_from_the_learned_potentials": {"cell_angstrom": [10.5, 10.5, 29.0], "elements": "Si O Si Si Si O O O O Si O O Si O O O O O Si O O Si O O Si Si O Si O Si O O O O Si O O Si O Si O O O Si Si O Si Si Si O Si O O O Si O O O O O O O O Si O O O O O Si O O Hf O Hf O O O O O O Hf O O O Hf Hf O Hf O O Hf Hf Hf O O Hf O Hf O O Hf Hf Hf O Hf O O O Hf O O Hf Hf Hf O O O O O O Hf O O Hf O O O O O O O O O O Hf O O Hf Hf O O O O Ti O Nb O O O O O Ti O Ti O Ti O O O O O O Ti Nb O Ti O O", "tags": "0000100111000100000111001101100111011011100001101100001110011011110010002212121222122121222221112111211221222211221221211221112222211111121111111111111111111111111111111", "positions_angstrom": [[8.664, 9.329, 6.198], [10.185, 8.838, 6.138], [7.684, 6.596, 6.052], [7.259, 2.282, 8.477], [7.795, 8.864, 11.614], [2.057, 10.131, 6.12], [5.978, 1.662, 7.684], [2.453, 5.773, 11.206], [4.503, 7.254, 11.898], [2.727, 2.37, 9.106], [9.453, 3.037, 5.205], [3.985, 9.291, 7.595], [4.941, 5.082, 6.225], [10.056, 9.967, 9.582], [10.035, 4.465, 7.454], [1.264, 8.725, 8.183], [8.048, 9.364, 7.718], [1.68, 3.224, 8.251], [7.469, 8.053, 8.518], [3.478, 9.482, 12.652], [3.579, 7.297, 9.412], [2.824, 0.333, 11.812], [6.226, 5.941, 5.708], [8.746, 0.332, 5.588], [5.212, 4.298, 9.125], [3.864, 6.357, 10.718], [8.416, 2.32, 7.362], [9.089, 0.567, 10.294], [4.145, 3.104, 9.25], [5.539, 1.998, 6.138], [4.389, 0.881, 5.868], [0.069, 6.13, 12.325], [8.742, 7.984, 12.536], [7.809, 1.236, 9.568], [3.386, 0.126, 6.909], [2.046, 2.349, 10.61], [0.404, 5.126, 9.835], [2.026, 5.938, 6.072], [8.438, 10.34, 11.574], [4.802, 8.831, 11.819], [6.726, 3.68, 9.11], [6.88, 1.986, 5.215], [7.811, 8.13, 5.45], [4.512, 8.522, 8.896], [0.859, 4.606, 8.368], [10.086, 1.747, 10.655], [0.755, 2.156, 11.689], [1.22, 8.806, 6.562], [0.906, 6.206, 10.948], [4.979, 5.235, 10.414], [9.922, 4.499, 5.825], [8.8, 5.603, 5.429], [1.813, 5.718, 7.673], [5.887, 7.891, 8.377], [10.06, 7.376, 13.258], [10.436, 3.164, 12.645], [6.321, 9.059, 12.309], [4.932, 5.23, 7.828], [3.539, 5.602, 5.606], [0.769, 7.758, 10.488], [2.116, 10.069, 10.483], [0.9, 5.006, 5.308], [4.765, 9.386, 10.272], [0.966, 9.164, 9.706], [7.759, 8.191, 10.114], [5.929, 6.818, 15.046], [4.967, 3.49, 5.914], [1.839, 7.519, 5.819], [9.494, 6.938, 14.694], [8.409, 1.913, 5.791], [7.998, 6.759, 7.666], [3.024, 1.074, 8.152], [6.227, 5.184, 22.27], [7.339, 3.434, 21.979], [4.55, 10.406, 19.672], [10.06, 10.432, 21.782], [2.63, 3.578, 18.446], [7.67, 1.685, 23.793], [4.888, 3.289, 14.376], [4.861, 1.682, 23.745], [10.059, 3.427, 21.777], [3.563, 10.432, 23.368], [0.197, 2.798, 17.926], [2.091, 10.431, 21.976], [7.341, 10.436, 21.98], [1.926, 8.775, 18.364], [0.976, 1.681, 22.258], [5.891, 5.222, 20.147], [0.977, 8.682, 22.261], [2.419, 8.683, 23.791], [2.418, 1.684, 23.784], [8.815, 3.432, 23.366], [0.977, 5.18, 22.259], [9.79, 3.332, 19.702], [8.306, 0.031, 18.118], [5.749, 10.282, 17.944], [6.228, 8.686, 22.268], [6.001, 8.745, 20.062], [10.058, 6.79, 19.708], [8.655, 5.294, 19.603], [4.811, 10.434, 21.785], [4.664, 7.059, 19.634], [2.287, 5.439, 17.758], [8.814, 10.434, 23.368], [7.672, 5.183, 23.795], [2.021, 1.642, 18.324], [10.113, 1.683, 23.738], [4.862, 5.183, 23.744], [2.09, 6.932, 21.977], [6.225, 1.685, 22.268], [2.938, 6.887, 14.795], [3.475, 1.914, 16.558], [3.564, 6.931, 23.369], [3.561, 3.432, 23.368], [9.787, 10.427, 19.628], [10.058, 6.931, 21.778], [4.861, 8.681, 23.741], [4.112, 8.985, 15.631], [2.418, 5.182, 23.79], [0.693, 8.707, 20.126], [3.446, 1.668, 19.815], [8.817, 6.932, 23.369], [7.671, 8.688, 23.795], [0.74, 1.713, 20.132], [4.216, 3.644, 19.781], [1.523, 8.894, 16.202], [4.81, 6.932, 21.784], [10.113, 5.18, 23.734], [4.81, 3.432, 21.786], [2.09, 3.434, 21.973], [10.113, 8.677, 23.737], [6.091, 6.902, 18.119], [3.372, 5.514, 19.656], [3.458, 7.308, 17.726], [3.391, 8.692, 19.879], [7.227, 8.753, 18.164], [0.633, 5.052, 20.132], [7.339, 6.935, 21.985], [7.107, 1.625, 18.415], [7.036, 5.012, 18.352], [5.054, 0.62, 14.531], [8.716, 5.537, 16.938], [5.547, 3.518, 18.313], [8.669, 1.658, 19.97], [4.632, 0.549, 16.366], [0.864, 4.82, 16.46], [7.82, 6.34, 15.434], [0.905, 6.966, 18.215], [8.047, 4.961, 13.947], [6.536, 4.684, 16.278], [1.523, 0.978, 12.585], [7.773, 8.01, 16.424], [9.856, 3.91, 16.667], [6.051, 1.839, 16.57], [8.716, 3.345, 13.578], [8.771, 8.403, 19.394], [5.397, 1.883, 13.341], [9.341, 2.953, 15.24], [0.835, 8.383, 13.48], [7.223, 2.318, 13.136], [3.242, 10.397, 17.971], [8.249, 3.304, 18.087], [3.929, 5.135, 16.505], [5.108, 3.576, 16.172], [2.382, 8.622, 14.668], [5.997, 1.486, 20.083], [4.42, 7.02, 15.968], [4.164, 1.273, 11.93], [0.701, 10.468, 18.221]]}, "structure_after_r2SCAN": {"cell_angstrom": [10.5, 10.5, 29.0], "elements": "Si O Si Si Si O O O O Si O O Si O O O O O Si O O Si O O Si Si O Si O Si O O O O Si O O Si O Si O O O Si Si O Si Si Si O Si O O O Si O O O O O O O O Si O O O O O Si O O Hf O Hf O O O O O O Hf O O O Hf Hf O Hf O O Hf Hf Hf O O Hf O Hf O O Hf Hf Hf O Hf O O O Hf O O Hf Hf Hf O O O O O O Hf O O Hf O O O O O O O O O O Hf O O Hf Hf O O O O Ti O Nb O O O O O Ti O Ti O Ti O O O O O O Ti Nb O Ti O O", "tags": "0000100111000100000111001101100111011011100001101100001110011011110010002212121222122121222221112111211221222211221221211221112222211111121111111111111111111111111111111", "positions_angstrom": [[8.664, 9.329, 6.198], [10.185, 8.838, 6.138], [7.684, 6.596, 6.052], [7.259, 2.282, 8.477], [7.848, 8.774, 11.614], [2.057, 10.131, 6.12], [5.978, 1.662, 7.684], [2.469, 5.732, 11.158], [4.505, 7.221, 11.893], [2.746, 2.375, 9.083], [9.453, 3.037, 5.205], [3.985, 9.291, 7.595], [4.941, 5.082, 6.225], [10.062, 9.943, 9.577], [10.035, 4.465, 7.454], [1.264, 8.725, 8.183], [8.048, 9.364, 7.718], [1.68, 3.224, 8.251], [7.469, 8.053, 8.518], [3.499, 9.404, 12.618], [3.586, 7.292, 9.408], [2.859, 0.236, 11.76], [6.226, 5.941, 5.708], [8.746, 0.332, 5.588], [5.228, 4.3, 9.118], [3.879, 6.335, 10.7], [8.416, 2.32, 7.362], [9.094, 0.532, 10.299], [4.16, 3.111, 9.231], [5.539, 1.998, 6.138], [4.389, 0.881, 5.868], [0.058, 6.003, 12.244], [8.787, 7.905, 12.56], [7.83, 1.233, 9.565], [3.386, 0.126, 6.909], [2.08, 2.311, 10.575], [0.386, 5.079, 9.822], [2.026, 5.938, 6.072], [8.454, 10.26, 11.555], [4.851, 8.785, 11.806], [6.741, 3.683, 9.105], [6.88, 1.986, 5.215], [7.811, 8.13, 5.45], [4.512, 8.522, 8.896], [0.859, 4.606, 8.368], [10.098, 1.69, 10.712], [0.839, 2.097, 11.663], [1.22, 8.806, 6.562], [0.919, 6.153, 10.908], [5.016, 5.234, 10.407], [9.922, 4.499, 5.825], [8.8, 5.603, 5.429], [1.813, 5.718, 7.673], [5.887, 7.891, 8.377], [10.116, 7.231, 13.21], [10.603, 3.164, 12.601], [6.37, 8.959, 12.291], [4.932, 5.23, 7.828], [3.539, 5.602, 5.606], [0.76, 7.702, 10.456], [2.135, 9.991, 10.45], [0.9, 5.006, 5.308], [4.802, 9.363, 10.272], [0.954, 9.119, 9.703], [7.801, 8.124, 10.106], [6.064, 6.374, 14.807], [4.967, 3.49, 5.914], [1.839, 7.519, 5.819], [9.658, 6.664, 14.629], [8.409, 1.913, 5.791], [7.998, 6.759, 7.666], [3.024, 1.074, 8.152], [6.409, 4.698, 21.994], [7.521, 2.948, 21.703], [4.73, 9.952, 19.403], [10.242, 9.946, 21.506], [2.822, 3.107, 18.152], [7.852, 1.199, 23.517], [5.044, 2.977, 14.163], [5.043, 1.196, 23.469], [10.241, 2.941, 21.501], [3.745, 9.946, 23.092], [0.37, 2.331, 17.634], [2.273, 9.945, 21.7], [7.523, 9.95, 21.704], [2.123, 8.317, 18.121], [1.158, 1.195, 21.982], [6.066, 4.738, 19.892], [1.159, 8.196, 21.985], [2.601, 8.197, 23.515], [2.6, 1.198, 23.508], [8.997, 2.946, 23.09], [1.159, 4.694, 21.983], [9.981, 2.857, 19.432], [8.502, -0.438, 17.868], [5.945, 9.851, 17.68], [6.41, 8.2, 21.992], [6.186, 8.284, 19.79], [10.255, 6.307, 19.431], [8.847, 4.809, 19.392], [4.993, 9.948, 21.509], [4.852, 6.589, 19.367], [2.479, 4.975, 17.485], [8.996, 9.948, 23.092], [7.854, 4.697, 23.519], [2.201, 1.179, 18.06], [10.295, 1.197, 23.462], [5.044, 4.697, 23.468], [2.271, 6.446, 21.701], [6.407, 1.199, 21.992], [3.046, 6.522, 14.543], [3.686, 1.448, 16.276], [3.746, 6.445, 23.093], [3.743, 2.946, 23.092], [9.972, 9.943, 19.36], [10.24, 6.445, 21.502], [5.043, 8.195, 23.465], [4.3, 8.598, 15.336], [2.6, 4.696, 23.514], [0.875, 8.226, 19.858], [3.62, 1.207, 19.554], [8.999, 6.446, 23.093], [7.853, 8.202, 23.519], [0.928, 1.248, 19.852], [4.392, 3.17, 19.509], [1.706, 8.501, 15.998], [4.992, 6.446, 21.508], [10.295, 4.694, 23.458], [4.992, 2.946, 21.51], [2.272, 2.948, 21.697], [10.295, 8.191, 23.461], [6.32, 6.43, 17.894], [3.563, 5.049, 19.367], [3.67, 6.871, 17.452], [3.59, 8.219, 19.625], [7.394, 8.316, 17.93], [0.836, 4.565, 19.836], [7.521, 6.449, 21.709], [7.314, 1.157, 18.154], [7.234, 4.555, 18.143], [5.312, 0.298, 14.238], [8.905, 5.179, 16.771], [5.724, 3.069, 18.047], [8.858, 1.187, 19.698], [4.874, 0.134, 16.07], [1.033, 4.369, 16.194], [7.968, 5.984, 15.275], [1.126, 6.501, 17.954], [8.173, 4.782, 13.682], [6.759, 4.268, 16.055], [1.589, 0.908, 12.544], [7.834, 7.692, 16.132], [10.004, 3.51, 16.434], [6.281, 1.424, 16.308], [8.823, 3.162, 13.36], [8.966, 7.907, 19.102], [5.573, 1.633, 13.102], [9.378, 2.627, 15.003], [0.916, 8.21, 13.342], [7.367, 2.136, 12.838], [3.427, 9.941, 17.724], [8.441, 2.859, 17.835], [4.115, 4.703, 16.243], [5.315, 3.181, 15.956], [2.529, 8.28, 14.448], [6.179, 1.024, 19.807], [4.551, 6.62, 15.679], [4.22, 1.139, 11.78], [0.885, 10.003, 17.973]]}, "run_times": ["melt and quench of 2 cells with the learned potential PET-MAD, 64 runs (169 atoms): 2,472 to 5,498 s each on 4 vCPUs (AMD EPYC, Intel Xeon).", "r²SCAN relaxation, 127 runs (169 atoms): 113 to 826 s each on 16 vCPUs (AMD EPYC, Intel Xeon).", "HSE06 single point, 4 runs (169 atoms): 507 to 950 s each on 16 vCPUs (AMD EPYC, Intel Xeon)."]}